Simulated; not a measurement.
{"formula": "RaEuF5", "space_group": "C2/c", "property": "electric field gradients and quadrupole couplings", "method": {"name": "r²SCAN", "program": "dft", "known_error": "In our tests on 74 crystals, none a known magnet or with a U, 83 quadrupole couplings lay typically 10% from the measured ones, but small ones can be far off, and in four salts with nearly degenerate d orbitals Fe's Mössbauer splittings were mostly 1.6 to 3 times too large."}, "notes": ["The gradients are for atoms at rest. Vzz is the tensor's principal value of largest size. A site's number counts its element's sites in the structure's order.", "Spin–orbit coupling is left out, which can move the gradients at and beside Eu. In our tests it moved some heavy elements' by next to nothing, and Bi's in Bi₂Se₃ by over half.", "We haven't compared a gradient at Ra with measurement, so the known error doesn't cover it.", "The gradients are those of the magnetic state, whose order, uneven filling of the orbitals or slight distortion can give a site a gradient or an asymmetry that the structure's symmetry forbids. Where it makes a site's atoms differ, the largest is given.", "The remaining notes are on the crystal's structure and ground state.", "Nearly all the compounds of Ra from which the hull is built are copies of like elements' compounds, so a missing competing phase is likelier than usual.", "r²SCAN puts Eu's filled 4f levels too high, which narrows the gap of a compound of divalent Eu or closes it, and its volume can be 5% too small. It also binds trivalent Eu too weakly, by about 0.6 eV for each Eu atom beyond its usual error, in our test against measurement.", "Beside the open 4f shell of trivalent Ce, Eu or Yb, the gap in r²SCAN usually opens at the 4f levels, and was 4 to 8 times too narrow in our tests on five oxides.", "With spin–orbit coupling a gap in r²SCAN is usually too narrow, so it needn't be nearer the real one than the gap without.", "r²SCAN can choose the wrong magnetic order, or give one to a crystal that really has none."], "caution": "Some of these results are doubtful; see the notes after them.", "structure": {"cell": {"a": 4.531, "b": 16.647, "c": 6.057, "beta": 92.57}, "sites": [["Ra", "4e", 0, 0.1726, 0.25], ["Eu", "4e", 0, 0.4271, 0.25], ["F", "4e", 0, 0.885, 0.25], ["F", "8f", 0.0142, 0.3167, 0.0147], ["F", "8f", 0.2213, 0.4644, 0.5933]], "relaxed_in": "r²SCAN", "starting_structure": "a guess, made by putting other elements into another crystal's structure, with its cell estimated from like compounds, by learned potentials and a fit to DFT's volumes"}, "values": {"sites": {"Ra": {"Vzz_1e21_V_per_m2": 11.2, "asymmetry": 0.53}, "Eu": {"Vzz_1e21_V_per_m2": null}, "F1": {"Vzz_1e21_V_per_m2": 3.5, "asymmetry": 0.35, "Vzz_axis": "along a"}, "F2": {"Vzz_1e21_V_per_m2": 1.94, "asymmetry": 0.66, "Vzz_axis": "towards a neighbouring Eu"}, "F3": {"Vzz_1e21_V_per_m2": -2.63, "asymmetry": 0.97}}}, "ground_state": {"method": "r²SCAN", "program": "dft", "energy_above_hull_meV_per_atom": 0, "magnetic_order": "antiferromagnetic", "kind_of_order_is_decided_in_this_method": false}, "notes_on_the_results": {"notes": ["In 10²¹ V/m², Vzz comes out as +8.59 (asymmetry 0.63) at Eu. That isn't given as a value, since the f shell isn't half full, and this calculation can't be relied on for which of its orbitals are filled.", "By Löwdin's projections, F1's p orbital along the axis of Vzz holds 1.84 electrons, and the two across it 1.89 each on average; F2's p orbital along the axis of Vzz holds 1.85 electrons, and the two across it 1.88 each on average; F3's p orbital along the axis of Vzz holds 1.89 electrons, and the two across it 1.85 each on average. These counts move charge from anions to cations, so they compare only between sites with like neighbours, and to about 0.03 electron. In our tests an imbalance of under 0.2 electron followed the gradient poorly.", "Where the asymmetry is near 1, Vzz's sign and axis say little.", "The remaining notes are on the crystal's structure and ground state.", "Its Eu has a moment of about 6 μB, which marks it as trivalent, or nearly so. The real trivalent ion has no moment in its ground state, since its orbital moment, which is left out here, cancels its spin. r²SCAN also puts its one empty majority-spin 4f level at or just above the Fermi level, which closes any real gap or makes it far too narrow.", "The magnetic order is undecided, since the lowest states are too close to rank with confidence.", "The gap depends on the order: in r²SCAN and on the same k-points, another state, with a net moment of 6.0 μB per formula unit, has a gap that is 0.07 eV narrower."]}, "run_times": {"this_property": ["r²SCAN single point with electric field gradients (14 atoms, 162 k-points, spin-polarised): 84 s on 16 vCPUs (AMD EPYC).", "r²SCAN single point (14 atoms, 162 k-points, spin-polarised): 81 s on 16 vCPUs (AMD EPYC).", "Together these used 44 vCPU-minutes."]}}